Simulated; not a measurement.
{"formula": "BaZrO3", "space_group": "R-3", "property": "spin–orbit splittings at the band edges", "method": {"name": "r²SCAN with spin–orbit coupling", "program": "dft", "known_error": "In our tests on 11 semiconductors with no atom heavier than tellurium, r²SCAN's split-off energies were typically 5% under the measured ones (in Carrier and Wei, arXiv:cond-mat/0403409), while its gaps are usually too narrow, and its spin splittings have had only one test against measurement (Sakano et al., arXiv:1205.3005)."}, "notes": ["The bands, and so the gap, were made self-consistent with spin–orbit coupling, with no atom moved.", "The crystal has an inversion, which with time reversal keeps every level twofold, so no band's spins are split.", "Coordinates of k are in the reciprocal axes of the conventional cell.", "The remaining notes are on the crystal's structure and ground state.", "The gap in r²SCAN is typically 20 to 30% too narrow, by our tests."], "caution": "The crystal's structure or ground state is in some doubt; see the notes after the results.", "structure": {"cell": {"a": 5.767, "c": 17.067}, "sites": [["Ba", "6c", 0, 0, 0.1295], ["Zr", "6c", 0, 0, 0.3429], ["O", "18f", 0.0115, 0.4225, 0.929]], "relaxed_in": "r²SCAN", "starting_structure": "a calculated one from the Open Quantum Materials Database"}, "values": {"r²SCAN_gap_without_the_coupling_eV": 4.95, "r²SCAN_gap_with_the_coupling_eV": 4.95, "valence_top_at": "near k = (0.29, 0.42, 0.37)", "conduction_bottom_at": "Γ", "valence_spin_splitting_meV": 0, "valence_spin_splitting_coefficient_α_eV_Å": 0, "conduction_spin_splitting_meV": 0, "conduction_spin_splitting_coefficient_α_eV_Å": 0}, "measured": ["Measured on BaZrO3 (cubic perovskite, Pm-3m): band gap 5.3 eV.", "Measured on BaZrO3 (cubic perovskite, Pm-3m): band gap 4.76 eV (UV-visible transmittance).", "Measured on BaZrO3 (Pm-3m): band gap 4.93 eV (powder, diffuse reflectance)."], "ground_state": {"method": "r²SCAN", "program": "dft", "energy_above_hull_meV_per_atom": 126, "magnetic_order": "none"}, "notes_on_the_results": {"notes": ["Without the coupling, neither edge is a threefold level that lies clear of the other bands, so no split-off energy is given.", "The remaining notes are on the crystal's structure and ground state.", "The crystal lies 126 meV per atom above another structure of this formula, one from the Materials Project in space group I4/mcm."]}, "run_times": {"this_property": ["r²SCAN+SOC single point with band energies (10 atoms, 4×4×4 k-mesh, with a search for the band edges over many further k-points): 9 s on 16 vCPUs (AMD EPYC)."]}}